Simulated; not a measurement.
{"formula": "LiRhF6", "space_group": "R-3", "property": "effective masses", "method": {"name": "r²SCAN without spin–orbit coupling or phonons, as the bare bands' conductivity masses, averaged over each edge's carriers at 300 K", "program": "The DFT code and BoltzTraP2 26.3.1", "known_error": "We have no test on magnets or on bands as narrow as its electrons' and holes', whose masses depend strongly on the functional, and whose real carriers often hop as small polarons."}, "notes": ["A carrier's mass is the harmonic mean over directions.", "The distance to the next band is the least at one k-point, among the states within 0.1 eV of the edge.", "The masses are averaged over magnetic domains.", "The moments are held in their order, which a real crystal may have lost at 300 K. Another order, even of nearly the same energy, can halve or double a heavy mass.", "The remaining notes are on the crystal's structure and ground state.", "r²SCAN can choose the wrong magnetic order, or give one to a crystal that really has none."], "caution": "Some of these results are doubtful; see the notes after them.", "values": {"electron_mass_mₑ": 23, "electron_masses_by_direction_mₑ": {"in the ab plane": 30, "along c": 16}, "electron_density_of_states_mass_mₑ": 14, "effective_density_of_conduction_states_at_300_K_per_cm3": 1.4e+21, "distance_to_the_next_conduction_band_of_its_spin_eV": 0.0, "hole_mass_mₑ": 30, "hole_masses_by_direction_mₑ": {"in the ab plane": 33, "along c": 26}, "hole_density_of_states_mass_mₑ": 22, "effective_density_of_valence_states_at_300_K_per_cm3": 2.6e+21, "distance_to_the_next_valence_band_of_its_spin_eV": 0.48}, "structure": {"cell": {"a": 4.96, "c": 13.51}, "sites": [["Li", "3a", 0, 0, 0], ["Rh", "3b", 0, 0, 0.5], ["F", "18f", 0.0154, 0.3741, 0.2472]], "relaxed_in": "r²SCAN", "starting_structure": "a measured one from the Crystallography Open Database"}, "ground_state": {"method": "r²SCAN", "program": "dft", "energy_above_hull_meV_per_atom": 0, "magnetic_order": "antiferromagnetic"}, "notes_on_the_results": {"notes": ["The gap of these bands, 0.32 eV, is well under HSE06's, 1.95, so their edges may be other states than the real ones, or have other shapes.", "The magnetic cell is twice as large as the crystal's primitive cell. That folds the bands, so the next band can be the same one, brought from another wavevector.", "The remaining notes are on the crystal's structure and ground state.", "In its magnetic order, a distortion strains the crystal by up to 0.8% and shifts atoms by up to 0.02 Å, which is averaged out in the structure that is given.", "Without a U, the gap in r²SCAN of a compound with moments on an open d shell can be several times too narrow.", "The ground state leaves out spin–orbit coupling, which is strong on Rh, and can change or remove the moments, and with them the order and any gap."]}, "run_times": {"this_property": ["r²SCAN single point with band energies, 5 runs (16 atoms, 256 k-points, spin-polarised): from 16 s (bands at 1 k-point) to 34 s (bands at 320 k-points) on 16 vCPUs (AMD EPYC), summing to 2.0 min.", "BoltzTraP2, band interpolation and Boltzmann transport (16 atoms, 8 bands, 167 irreducible k-points): 7 s on 4 vCPUs (AMD EPYC).", "Together these used 33 vCPU-minutes."]}}